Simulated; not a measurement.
{"formula": "C8H6O5Zn", "space_group": "Pca2_1", "property": "electric field gradients and quadrupole couplings", "method": {"name": "r²SCAN+rVV10", "program": "dft", "known_error": "In our tests on 74 crystals, 83 quadrupole couplings of various elements lay typically 10% from the measured ones, and within 25% four times in five, though small ones can be far off."}, "notes": ["The gradients are for atoms at rest. Vzz is the tensor's principal value of largest size. A coupling is the size of eQVzz/h, for the isotope's tabulated quadrupole moment Q (Stone, IAEA, INDC(NDS)-0833, 2021). A site's number counts its element's sites in the structure's order.", "Our tests had no ²H. Where water or a CH₃, NH₃ or NH₄ group turns, a measured coupling is an average, and can be far smaller.", "The remaining notes are on the crystal's structure and ground state.", "The gap in r²SCAN+rVV10 is typically 20 to 30% too narrow, by our tests."], "caution": "Some of these results are doubtful; see the notes after them.", "structure": {"cell": {"a": 8.279, "b": 5.947, "c": 16.781}, "sites": [["Zn", "4a", 0.1414, 0.0962, -0.0004], ["H", "4a", -0.0015, 0.4526, 0.4053], ["H", "4a", 0.0419, 0.595, 0.6514], ["H", "4a", 0.0809, 0.76, 0.7859], ["H", "4a", 0.1391, 0.3834, 0.5274], ["H", "4a", 0.1686, 0.9915, 0.2573], ["H", "4a", 0.19, 0.5132, 0.0251], ["C", "4a", 0.0082, 0.5009, 0.7042], ["C", "4a", 0.0149, 0.5259, 0.3468], ["C", "4a", 0.0299, 0.5937, 0.7792], ["C", "4a", 0.0594, 0.7132, 0.1963], ["C", "4a", 0.083, 0.8139, 0.1164], ["C", "4a", 0.0886, 0.7358, 0.339], ["C", "4a", 0.1105, 0.8294, 0.2638], ["C", "4a", 0.1558, 0.8524, 0.4097], ["O", "4a", 0.0498, 0.7017, 0.0542], ["O", "4a", 0.088, 0.8412, 0.4774], ["O", "4a", 0.1386, 0.0124, 0.1121], ["O", "4a", 0.213, 0.9582, 0.9003], ["O", "4a", 0.2539, 0.3899, 0.0019]], "relaxed_in": "r²SCAN+rVV10", "starting_structure": "a measured one from the Crystallography Open Database"}, "values": {"sites": {"Zn": {"Vzz_1e21_V_per_m2": -5.12, "asymmetry": 0.48, "Vzz_axis": "at 20° to its shortest bond (to O)", "isotope": "67Zn", "quadrupole_coupling_size_MHz": 15.1, "highest_NQR_line_MHz": 4.35}, "H1": {"Vzz_1e21_V_per_m2": 2.87, "asymmetry": 0.05, "isotope": "2H", "quadrupole_coupling_size_MHz": 0.199, "highest_NQR_line_MHz": 0.151}, "H2": {"Vzz_1e21_V_per_m2": 2.87, "asymmetry": 0.04, "isotope": "2H", "quadrupole_coupling_size_MHz": 0.198, "highest_NQR_line_MHz": 0.151}, "H3": {"Vzz_1e21_V_per_m2": 2.86, "asymmetry": 0.05, "isotope": "2H", "quadrupole_coupling_size_MHz": 0.197, "highest_NQR_line_MHz": 0.15}, "H4": {"Vzz_1e21_V_per_m2": 3.23, "asymmetry": 0.11, "isotope": "2H", "quadrupole_coupling_size_MHz": 0.223, "highest_NQR_line_MHz": 0.174}, "H5": {"Vzz_1e21_V_per_m2": 2.83, "asymmetry": 0.03, "isotope": "2H", "quadrupole_coupling_size_MHz": 0.195, "highest_NQR_line_MHz": 0.148}, "H6": {"Vzz_1e21_V_per_m2": 3.23, "asymmetry": 0.13, "isotope": "2H", "quadrupole_coupling_size_MHz": 0.223, "highest_NQR_line_MHz": 0.175}, "C1": {"Vzz_1e21_V_per_m2": 3.59, "asymmetry": 0.12}, "C2": {"Vzz_1e21_V_per_m2": 3.62, "asymmetry": 0.12}, "C3": {"Vzz_1e21_V_per_m2": 3.19, "asymmetry": 0.06}, "C4": {"Vzz_1e21_V_per_m2": 2.15, "asymmetry": 0.64}, "C5": {"Vzz_1e21_V_per_m2": 3.98, "asymmetry": 0.45}, "C6": {"Vzz_1e21_V_per_m2": 2.08, "asymmetry": 0.69}, "C7": {"Vzz_1e21_V_per_m2": 3.53, "asymmetry": 0.06}, "C8": {"Vzz_1e21_V_per_m2": 3.95, "asymmetry": 0.49}, "O1": {"Vzz_1e21_V_per_m2": -13.0, "asymmetry": 0.6, "isotope": "17O", "quadrupole_coupling_size_MHz": 8.02, "highest_NQR_line_MHz": 2.27}, "O2": {"Vzz_1e21_V_per_m2": -12.1, "asymmetry": 0.81, "isotope": "17O", "quadrupole_coupling_size_MHz": 7.5, "highest_NQR_line_MHz": 2.05}, "O3": {"Vzz_1e21_V_per_m2": -9.96, "asymmetry": 0.93, "isotope": "17O", "quadrupole_coupling_size_MHz": 6.16, "highest_NQR_line_MHz": 1.65}, "O4": {"Vzz_1e21_V_per_m2": -10.1, "asymmetry": 0.92, "isotope": "17O", "quadrupole_coupling_size_MHz": 6.24, "highest_NQR_line_MHz": 1.67}, "O5": {"Vzz_1e21_V_per_m2": -12.9, "asymmetry": 0.68, "isotope": "17O", "quadrupole_coupling_size_MHz": 7.98, "highest_NQR_line_MHz": 2.23}}}, "ground_state": {"method": "r²SCAN+rVV10", "program": "dft", "energy_above_hull_meV_per_atom": 151, "magnetic_order": "none"}, "notes_on_the_results": {"notes": ["Where the asymmetry is near 1, Vzz's sign and axis say little."]}, "run_times": {"this_property": ["r²SCAN+rVV10 single point with electric field gradients (80 atoms, 60 k-points): 53 s on 16 vCPUs (Intel Xeon)."]}}